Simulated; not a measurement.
{"formula": "GeO2", "space_group": "C2/c", "property": "band gap", "method": {"name": "HSE06, without phonons or spin–orbit coupling, but for the values that name the coupling", "program": "dft", "known_error": "In our tests on crystals other than halides to which it gave 4 to 6 eV, HSE06 missed 14 measured band gaps by 0.4 eV on average, nearly always too narrow, and 28 edges of absorption by as much, either way."}, "notes": ["HSE06's band edges were sought on its k-mesh, at points where the ground state's bands lie at or near their edges, and where its own levels pointed to a narrower gap. So a place that symmetry doesn't fix is usually taken from those bands, and is only rough.", "Coordinates of k are in the reciprocal axes of the conventional cell."], "values": {"band_gap_eV": 5.19, "gap_type": "indirect", "valence_top_at": "near k = (0.56, 0.03, −0.01)", "conduction_bottom_at": "Γ", "least_direct_gap_eV": 5.34, "least_direct_gap_at": "Γ", "band_gap_with_spin_orbit_eV": 5.19}, "measured": ["Measured on GeO2 (rutile, P42/mnm): band gap 4.68 eV (10 K, optical absorption).", "Measured on GeO2 (rutile, P42/mnm): optical gap 5.35 eV (direct-allowed transition).", "Measured on GeO2 (amorphous): optical gap 5.63 eV."], "structure": {"cell": {"a": 7.394, "b": 13.134, "c": 7.362, "beta": 118.06}, "sites": [["Ge", "8f", 0.1822, 0.1379, 0.0685], ["Ge", "8f", 0.2132, 0.4094, 0.4523], ["O", "4c", 0.25, 0.25, 0], ["O", "4e", 0, 0.3542, 0.25], ["O", "8f", 0.0758, 0.1095, 0.5907], ["O", "8f", 0.1753, 0.4597, 0.9668], ["O", "8f", 0.2445, 0.1548, 0.3258]], "relaxed_in": "r²SCAN", "starting_structure": "a calculated one from the Alexandria database"}, "ground_state": {"method": "r²SCAN", "program": "dft", "energy_above_hull_meV_per_atom": 89, "band_gap_eV": 3.94, "magnetic_order": "none"}, "notes_on_the_results": {"notes": ["Spin–orbit coupling doesn't change the gap in r²SCAN on this structure, and so is taken not to change HSE06's.", "The remaining notes are on the crystal's structure and ground state.", "The crystal lies 89 meV per atom above another structure of this formula, one from the Materials Project in space group P4_2/mnm."]}, "run_times": {"this_property": ["HSE06 single point with band energies (24 atoms, 20 k-points, bands at 4 k-points): 14 s on 16 vCPUs (AMD EPYC).", "r²SCAN+SOC single point with band energies (24 atoms, 3×3×3 k-mesh, with a search for the band edges over many further k-points): 10 s on 16 vCPUs (AMD EPYC).", "Together these used 6.4 vCPU-minutes.", "Of these, the runs added for a study of the band edges with spin–orbit coupling (methods run: r²SCAN+SOC) used 2.7 vCPU-minutes.", "A calculation may also rest on runs that weren't added for it."]}}